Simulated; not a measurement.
{"formula": "HfS2", "space_group": "Fd-3m", "property": "point defect", "of": {"defect": "Cl on S's site"}, "method": {"name": "r²SCAN supercell at one k-point, searched from several starting structures in PBEsol, corrected for its size, and set against HSE06's band edges", "program": "VASP 6.6.1, with our DFT code for the band edges and the permittivity, and pydefect 0.10.1 for the correction"}, "notes": ["Charges from +1 to −1 were calculated, in a supercell of 48 atoms whose images lie 10.4 Å apart. There, at one mean-value k-point, away from Γ, VASP relaxed seven defect structures with PBEsol, and then, with r²SCAN, the best at each charge that the defect held. A relaxation stops, often at its first step in the second functional, once it is predicted to gain under 4 meV more in the first or 8 meV in the second, and that gain is counted. One that runs out of steps may have up to 50 meV left. The size correction (after Kumagai and Oba) uses a static permittivity of 34.", "Cl₂ is taken as no richer than at 1000 K and 1 bar, and all else is at 0 K.", "Only the nearest neighbours are listed, so longer bonds may be left out."], "caution": "Some of these results are doubtful; see the notes after them.", "structure": {"origin_choice": 2, "cell": {"a": 10.359}, "sites": [["Hf", "16c", 0, 0, 0], ["S", "32e", 0.246, 0.246, 0.246]], "relaxed_in": "r²SCAN", "starting_structure": "a calculated one from the Alexandria database"}, "values": {"host_band_gap_eV": 1.43, "stable_charges": [1, 0], "transition_levels": [{"charges": "+1/0", "above_valence_band_eV": 1.43, "below_conduction_band_eV": 0.0, "kind": "shallow donor"}], "formation_energy_with_fermi_level_at_valence_band_top_eV": {"+1": -1.59, "0": -0.16}, "formation_energy_with_fermi_level_in_mid_gap_eV": -0.88, "growth_for_these_energies": {"favours_the_defect": "most", "chemical_potentials_from_elements_at_0_K_eV": {"Cl": -2.25, "S": -1.92}, "in_equilibrium_with": ["solid HfCl₄ from the Materials Project", "solid Hf₅S₈ (structure by analogy)"]}}, "ground_state": {"method": "r²SCAN", "program": "our DFT code", "energy_above_hull_meV_per_atom": 9, "magnetic_order": "none"}, "notes_on_the_results": {"notes": ["Its formation energy is below zero at every Fermi level, so either the crystal takes up this defect in bulk, or a competing phase that would limit it isn't listed.", "Aligned by the mean electrostatic potential, HSE06's valence-band top lies 0.30 eV below r²SCAN's, and its conduction-band bottom 0.16 eV above r²SCAN's, whose gap is 0.98 eV with the supercell's settings. These values leave out spin–orbit coupling, which narrows the ground state's gap by 0.05 eV. Unless it is said below, a deep level stays put while those edges move, so its depth changes by that edge's shift.", "The level (+1/0) is shallow: no deeper state of its electron was found by a search that began in PBEsol, and a hydrogen-like model with a calculated band mass of 0.37 free-electron masses binds it by under 0.01 eV.", "At a charge of +1, it has 3 Hf at 2.66 to 2.71 Å, where S had 3 Hf at 2.55 Å.", "At a charge of −1 the extra electrons spread widely from each of the search's usual starting structures that settled in PBEsol, whose conduction band lies too low. So two distorted starting structures were relaxed again at a k-point where that band lies 0.43 eV higher. None gave a settled structure with those electrons localised in the gap. A DX centre isn't ruled out.", "The remaining notes are on the crystal's structure and ground state.", "The crystal lies 9 meV per atom above another structure of this formula, one from the Materials Project in space group P-3m1.", "At its size, the gap in r²SCAN is typically 20 to 40% too narrow, by our tests, and can be under half the real one."], "on_the_method": {"known_error": "Twenty donors' levels were 0.15 eV from measured ones on average, but the seven deeper than 0.1 eV were 0.4 off and the worst 1.4; formation energies were 0.5 eV off for Schottky and Frenkel pairs, nearly all in halides, and a like calculation of neutral oxygen vacancies was 0.8 eV off."}}, "run_times": {"this_property": ["Our DFT code, HSE06 single point (12 atoms, 4×4×4 k-mesh): 33 s on 16 vCPUs (AMD EPYC).", "Our DFT code, r²SCAN single point with band energies (12 atoms, 4×4×4 k-mesh, bands at 4 k-points): 11 s on 4 vCPUs (AMD EPYC).", "Our DFT code, r²SCAN DFPT Γ-point phonons, permittivity and Born charges with their ground state (12 atoms, 5×5×5 k-mesh, further k-points of its own for the field's response): 56 s on 16 vCPUs (AMD EPYC).", "pydefect, finite-size charge corrections, 6 runs: 2 to 3 s each on 4 vCPUs (AMD EPYC), summing to 15 s.", "Its runs, timed or not, include those on the perfect crystal, and any on an element, but not those behind its hull of competing phases."]}}